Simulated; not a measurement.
{"formula": "NbO2I", "space_group": "Pnma", "property": "one free layer's structure and bands, and the energy to peel it off the crystal", "method": {"name": "r²SCAN+rVV10, with HSE06 for the gap that is marked so", "program": "dft", "known_error": "In our tests its exfoliation energies lay within the wide scatter of measurements for three crystals and 35% under the one measurement for a fourth, the gaps of 11 monolayers were on average a fifth narrower than tunnelling spectra give on a substrate (which itself narrows them), and the ionisation energies of three dichalcogenides were within 0.15 eV of the usual values on a substrate, so that with the narrow gaps their affinities came out 0.4 to 0.6 eV too large, while wide-gap BN's ionisation energy was 1.5 eV too small. Those tests were all without HSE06."}, "notes": ["X lies along the layer's a, and Y along its b.", "The layer's other figures leave out spin–orbit coupling.", "The shortest contact between the crystal's layers is I–I.", "The layer was relaxed with about 14 Å of vacuum between its images, keeping its symmetry, and wasn't tested for distortions or unstable vibrations. Its cell is converged to about 0.3% by its stress, with any steps made between relaxations in fixed cells.", "The space group and the ground state are the bulk crystal's, as are the sizes of the errors in the later notes, though their warnings about the method hold for the layer too.", "The remaining notes are on the crystal's structure and ground state.", "The gap in r²SCAN+rVV10 is typically 20 to 30% too narrow, by our tests."], "caution": "Some of these results are doubtful; see the notes after them.", "values": {"exfoliation_energy_meV_per_Å2": 17.1, "exfoliation_energy_meV_per_atom": 32, "layer_band_gap_eV": 1.16, "layer_gap_is_direct": false, "layer_least_direct_gap_eV": 1.31, "layer_valence_top_at": "a point 0.9 of the way from Γ to X", "layer_conduction_bottom_at": "Γ", "layer_band_gap_hse06_eV": 1.73, "layer_band_gap_with_spin_orbit_eV": 1.17, "layer_ionisation_energy_eV": 5.93, "layer_electron_affinity_eV": 4.78, "layer_magnetic_order": "none", "layer_thickness_between_outermost_nuclei_Å": 7.33, "layer_strain_when_freed_percent": 0.0, "layer_spacing_in_the_crystal_Å": 10.48, "shortest_contact_between_layers_Å": 4.16}, "structure": {"free_layer": {"layer_group_in_its_standard_setting": "p2_1/m11", "cell": {"a": 3.763, "b": 3.917, "gamma": 90.0}, "columns": ["element", "x", "y", "height_Å"], "atoms": [["Nb", 0.75, 0.4531, -1.387], ["Nb", 0.25, 0.5469, 1.387], ["O", 0.75, 0.9962, -1.512], ["O", 0.25, 0.5053, -0.673], ["O", 0.75, 0.4947, 0.673], ["O", 0.25, 0.0037, 1.512], ["I", 0.25, 0.501, -3.666], ["I", 0.75, 0.499, 3.666]], "relaxed_in": "r²SCAN+rVV10"}, "bulk_crystal": {"cell": {"a": 20.953, "b": 3.763, "c": 3.917}, "sites": [["Nb", "4c", 0.0662, 0.25, 0.0473], ["O", "4c", 0.0723, 0.25, 0.5041], ["O", "4c", 0.4679, 0.25, 0.4948], ["I", "4c", 0.3251, 0.25, 0.4984]], "relaxed_in": "r²SCAN+rVV10", "starting_structure": "a calculated one from the Materials Project"}}, "ground_state": {"method": "r²SCAN+rVV10", "program": "dft", "energy_above_hull_meV_per_atom": 0, "magnetic_order": "none"}, "notes_on_the_results": {"notes": ["Where the edges lie is less sure than the gap, since other valleys may come close.", "In HSE06, by the DFT code, at the same positions and without spin–orbit coupling, the layer's gap is 1.73 eV, indirect by 0.18 eV. The crystal's gap in HSE06 is 1.67 eV.", "In the DFT code's r²SCAN+rVV10, the layer's gap is 1.17 eV with spin–orbit coupling and 1.16 eV without."]}, "run_times": {"this_property": ["r²SCAN+rVV10 single point, 6 runs: from 7 s (8 atoms, 24 k-points, cell with vacuum) to 30 s (16 atoms, 72 k-points) on 4 vCPUs (AMD EPYC), summing to 1.7 min.", "r²SCAN+rVV10 relaxation in a fixed cell, 3 runs (8 atoms, 36 k-points, cell with vacuum): from 8 s (5 steps) to 8 s (7 steps) on 16 vCPUs (AMD EPYC), summing to 24 s.", "r²SCAN+rVV10 single point with band energies, 2 runs (8 atoms, bands at 80 k-points): 9 s (30 k-points) and 10 s (36 k-points, cell with vacuum) on 16 vCPUs (AMD EPYC).", "r²SCAN+rVV10 single point with band energies, 4 runs (8 atoms): from 8 s (30 k-points, bands at 10 k-points) to 15 s (36 k-points, bands at 33 k-points, cell with vacuum) on 4 vCPUs (AMD EPYC), summing to 44 s.", "HSE06 single point with band energies, 2 runs (50 k-points): 28 s (8 atoms, bands at 5 k-points) and 28 s (16 atoms, bands at 4 k-points) on 16 vCPUs (AMD EPYC).", "r²SCAN+rVV10+SOC single point with band energies (8 atoms, 24 k-points, bands at 15 k-points, cell with vacuum): 18 s on 16 vCPUs (AMD EPYC).", "Together these used 41 vCPU-minutes."]}}